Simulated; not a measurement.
{"fragment": "SiHI3", "formula": "SiHI3", "face": "ZrSi₂(021)", "about": "Part of a network of reactions for the thermal atomic layer deposition of ZrSi2 on itself. The slab was cut from the crystal at rev-vdW-DF2's lattice (a = 3.698, b = 14.789, c = 3.674 Å), and is 8.9 Å thick, with its lowest 56% of atoms held and Si outermost. In rev-vdW-DF2 it had the lowest surface energy, by only 2.8%, of 36 endings of 9 low-index faces that aren't polar, each in its smallest cell, at chemical potentials midway between those of the film's equilibria with its two neighbouring solids. In rev-vdW-DF2's tests of this slab with Cl, CO and an adatom, a finer k-mesh than the energies' moved an energy of adsorption by up to 0.02 eV (1.3%), a wider cell (where the site was the same) by 0.03 eV (2.3%), and more held layers by 0.10 eV (7.1%), where the percentages are of those energies' mean size. By rev-vdW-DF2's static energies this ending would take up more Si even at the film's Si-poor limit, so a lone fragment here binds to a face that would probably be partly covered.", "method": "Plane-wave PAW DFT. rev-vdW-DF2 made the structures and vibrations, from starts that learned potentials proposed, and r²SCAN+rVV10, optB88-vdW and RPBE are single points on those structures. optB88-vdW is close kin to rev-vdW-DF2, so their agreement shows little, and RPBE has no dispersion, so it binds large fragments too weakly. A star marks what is adsorbed. Each fragment is alone in its cell on a clean face, where a film that grows is crowded and rough. Energies are electronic, with no zero-point energy unless they say so. The slab is Zr18Si36, with its lowest 30 atoms held, in a cell of 0.92 nm² by 27.5 Å, with a dipole correction. Its k-mesh is 2×2 shifted for structures and 3×3 for energies, which are extrapolated from a Gaussian smearing of 0.2 eV. Each energy had a search for lower electronic states. rev-vdW-DF2's also tested for a magnet, and the other methods have spin only where it found one. Free molecules and solids were relaxed in rev-vdW-DF2 too, in cells and meshes of their own, and each method has one cutoff for them and the slab. Atoms count as bonded within 1.22 times the sum of their covalent radii plus 0.1 Å, and hollows of different stacking aren't told apart. Wavenumbers are with the slab held still, so by the reduced mass the stretch of a bond to one of its atoms is too low, by up to about half where that atom is much the lighter.", "search": "The learned potential PET-MAD relaxed 112 starts, which were made by bringing the free molecule down onto the face, so a form that lies behind a barrier isn't among them. It then tried 64 changes to the lowest. Another learned potential relaxed 144 more starts. DFT relaxed 5 of the proposed structures.", "known_errors": ["Against 9 binding energies of H, O and small molecules on Ru, Rh and Ir, derived from measurements, the mean absolute error was 0.33 eV (29% of the mean size) in rev-vdW-DF2, 0.49 (43%) in r²SCAN+rVV10, 0.33 (29%) in optB88-vdW and 0.29 (25%) in RPBE. In rev-vdW-DF2, all of them were too strong. RPBE's error is mostly that of NH₃ and two alkanes, which it binds too weakly or not at all. In rev-vdW-DF2, 7 differences between them of over 0.2 eV (0.61 on average) were 25% off, and 100% had the right sign. So rev-vdW-DF2 missed our pass mark (0.2 eV and 25%, with differences under 50% off and 85% right in sign). Trends between faces are barely tested. No measured case had a halogen, a precursor or a large ligand, or was on Mo or a compound.", "A random 75 early fragments were searched again, about three times as hard and from another seed. In rev-vdW-DF2 that found a state over 0.1 eV lower (3% of a mean formation energy) in 6 of them, by at most 0.8 eV. The larger ones among them had had about 50 to 65 starts on PET-MAD, where later ones have 112."], "first_starts_that_became_something_else_on_PET-MAD": {"SiI2* + H* + I*": 2}, "adsorption_energy_eV": {"reaction": "SiHI3(g) → SiHI3*", "rev-vdW-DF2": -0.82, "r²SCAN+rVV10": -0.71, "optB88-vdW": -0.85, "RPBE": 0.67, "range": "1.52 eV, 199% of their mean size (0.14 eV without RPBE)", "signs": "differ, but only by RPBE's"}, "formation_energy_eV": {"reaction": "3 HI(g) + SiH4(g) → SiHI3* + 3 H2(g)", "rev-vdW-DF2": -2.83, "r²SCAN+rVV10": -2.81, "optB88-vdW": -2.91, "RPBE": -1.14, "range": "1.77 eV, 73% of their mean size (0.10 eV without RPBE)", "signs": "agree"}, "desorption": {"about": "Whole, by detailed balance with an ideal gas, assuming that every collision sticks with no barrier, on 15 sites a nm². It may react sooner. The adsorbate's atoms vibrate harmonically on a rigid slab, with imaginary modes and those under 50 cm⁻¹ raised to that, which understates the entropy of what is loosely bound.", "°C": [200, 300, 400], "rev-vdW-DF2_zero_point_change_on_adsorbing_eV": -0.0, "free_energy_of_adsorption_at_10_Pa_eV": {"rev-vdW-DF2": [0.5, 0.77, 1.03], "r²SCAN+rVV10": [0.61, 0.88, 1.14], "optB88-vdW": [0.48, 0.74, 1.0]}, "log10_rate_constant_per_s": {"rev-vdW-DF2": [9.0, 10.3, 11.2], "r²SCAN+rVV10": [10.1, 11.3, 12.0], "optB88-vdW": [8.7, 10.1, 11.0], "range": [1.4, 1.2, 1.0]}, "unbound_at_this_structure_or_too_weakly_bound_for_a_rate_in": ["RPBE"]}, "in_rev-vdW-DF2": {"bonded": "I to 1 Zr (×3)", "bonds_to_the_slab_Å": {"I1–Zr(s)": [3.5], "I4–Zr(s)": [3.22], "I5–Zr(s)": [3.22]}, "own_bonds_Å": {"I1–Si2": 2.52, "Si2–H3": 1.49, "Si2–I4": 2.51, "Si2–I5": 2.51}, "bader_charge_e": -0.13, "bader_charges_e": {"I1": -0.35, "Si2": 1.59, "H3": -0.6, "I4": -0.38, "I5": -0.38}, "work_function_eV": {"clean": 4.95, "with_it": 4.09}, "d_band_centre_of_the_bonded_atoms_when_clean_eV": 1.3, "largest_move_of_a_slab_atom_Å": 0.18, "wavenumbers_cm-1": "23 27 31 38 50 53 67 72 107 228 317 326 617 626 2132", "poses_and_their_eV_above_it_on_the_structures_mesh": [["I to 1 Zr (×3)", 0.0], ["I to 1 Zr (×2)", 0.04], ["H to 1 Zr", 0.14]], "structure_Å": "I1 0.00 0.00 2.14; Si2 -2.00 1.34 2.91; H3 -1.99 1.34 4.41; I4 -1.89 3.74 2.19; I5 -4.18 0.34 2.19; Zr(s) 0.60 -0.41 -1.28; Zr(s) -2.28 3.76 -1.01; Zr(s) -4.34 0.69 -1.01"}, "doubts": ["Some of these results are doubtful; see the notes after them."], "notes_on_the_results": {"doubts": ["In DFT 2 of its 5 starts didn't stay whole, and the lowest of those became SiHI2* + I*, so this minimum may be a high and short-lived one, whose energy is no guide to how strongly the face binds it."]}, "run_times": ["a search for a fragment's poses with the learned potential PET-MAD (59 atoms): 318 s on 16 vCPUs (AMD EPYC).", "relaxations with a learned potential, and not DFT (59 atoms): 16 s on one shared H100.", "rev-vdW-DF2 relaxation of a slab, 6 runs (54 to 59 atoms): 18 to 507 s each on 16 vCPUs (AMD EPYC, Intel Xeon).", "rev-vdW-DF2 single point on a slab, with a search for lower electronic states, 4 runs (54 to 59 atoms): 10 to 330 s each on 16 vCPUs (AMD EPYC, Intel Xeon).", "r²SCAN+rVV10 single point on a slab, with a search for lower electronic states, 2 runs (54 to 59 atoms): 108 to 227 s each on 16 vCPUs (AMD EPYC, Intel Xeon).", "optB88-vdW single point on a slab, with a search for lower electronic states, 2 runs (54 to 59 atoms): 75 to 91 s each on 16 vCPUs (Intel Xeon).", "RPBE single point on a slab, with a search for lower electronic states, 2 runs (54 to 59 atoms): 16 to 42 s each on 16 vCPUs (AMD EPYC, Intel Xeon).", "rev-vdW-DF2 force constants of an adsorbate by finite differences in the DFT code (59 atoms): 299 s on 16 vCPUs (Intel Xeon)."]}